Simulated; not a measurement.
{"formula": "Ti3MoN4", "space_group": "Pm-3m", "property": "orbital make-up of the electronic states", "method": {"name": "r²SCAN, with Löwdin's projections of the states", "program": "our DFT code", "known_error": "In our tests on 61 crystals, our DFT code and VASP agreed within 0.05 eV on a centre and 1 point on a share nine times in ten, but another choice of orbitals often changes a share by 10 to 60% of itself, and typically moves a centre by 0.1 eV, or by 0.3 for an early metal's d and 0.7 for a metal's p."}, "notes": ["Our DFT code projects the states on free atoms' orbitals, made orthogonal by Löwdin's method, and our own script averages over energy, so counts and shares are approximate.", "A shell's centre is the mean energy of the middle 80% of its filled states, over all its element's atoms, and its marks are the means around their 10% and 90% points. Its count includes its share of the bonds, so a formally empty shell has one too.", "What a shell has below the lowest energy that is counted, as in the 2s bands of N, O and F, is left out, so its count can be short.", "Energies are from the Fermi level, and states are counted down to −12 eV. A shell may have gaps between its marks, so its centre is a mean and needn't be a level. Weight in a distant band can pull a mark far out, and the centre too.", "Densities of states are of both spins, and are converged to about 5%, except beside narrow peaks and in dips. Those at the Fermi level are averaged over about 0.1 eV, so beside a steep edge they take in its tail.", "The rest of the states lies in shells that aren't named, such as most elements' outer s, or in no orbital, as between the atoms. Most metals' empty p shells aren't projected on, so their neighbours' counts and shares take in part of that weight."], "structure": {"cell": {"a": 4.254}, "sites": [["Ti", "3c", 0, 0.5, 0.5], ["Mo", "1a", 0, 0, 0], ["N", "1b", 0.5, 0.5, 0.5], ["N", "3d", 0.5, 0, 0]], "relaxed_in": "r²SCAN", "starting_structure": "an ordered model of a disordered alloy, made by putting other elements into a structure from the Materials Project or the Crystallography Open Database and relaxing it with the learned potential PET-OMat"}, "values": {"filled_shells": {"Ti 3d": {"electrons_per_atom": 2.5, "centre_eV": -4.04, "lower_mark_eV": -7.0, "upper_mark_eV": -0.4}, "Mo 4d": {"electrons_per_atom": 4.5, "centre_eV": -4.25, "lower_mark_eV": -7.6, "upper_mark_eV": -0.4}, "N 2p": {"electrons_per_atom": 4.2, "centre_eV": -5.87, "lower_mark_eV": -7.6, "upper_mark_eV": -3.5}}, "states_at_the_fermi_level_per_eV_per_atom": 0.56, "mean_states_per_eV_per_atom_in_ranges_from_the_fermi_level": {"−1.5 to 0 eV": 0.36, "−0.3 to 0 eV": 0.49, "0 to 0.3 eV": 0.56, "0 to 1.5 eV": 0.74}, "shares_at_the_fermi_level_percent": {"Ti 3d": 46, "Mo 4d": 36, "N 2p": 16, "the rest": 3}, "states_at_the_fermi_level_per_eV_per_atom_of_its_element": {"Ti 3d": 0.68, "Mo 4d": 1.59, "N 2p": 0.18}}, "ground_state": {"method": "r²SCAN", "program": "our DFT code", "energy_above_hull_meV_per_atom": 95, "magnetic_order": "none"}, "notes_on_the_results": {"notes": ["Within 1.5 eV of the Fermi level the density of states, per eV and atom and averaged over about 0.1 eV, is highest (1.33) at the upper end of that range. Within 1.5 eV of the Fermi level it is lowest (0.20) at the lower end of that range."]}, "run_times": {"this_property": ["Our DFT code, r²SCAN single point with density of states (8 atoms, 8×8×8 k-mesh, 16×16×16 k-mesh for the density of states): 15 s on 4 vCPUs (AMD EPYC)."]}}